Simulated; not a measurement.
{"formula": "Mg4Se3S", "space_group": "Pmn2_1", "property": "band gap under pressure", "method": {"name": "r²SCAN+rVV10, from cells of slightly less and more volume with the shape and atoms relaxed, at 0 K", "program": "dft", "known_error": "In our tests of r²SCAN on nine mostly stiff crystals without moments, the gap's dE/d ln V was on average 1.0 eV from the measured one and its dE/dP 7 meV per GPa, though a soft crystal's error per GPa can be many times that."}, "notes": ["The remaining notes are on the crystal's structure and ground state.", "The gap in r²SCAN+rVV10 is typically 20 to 30% too narrow, by our tests."], "caution": "The crystal's structure or ground state is in some doubt; see the notes after the results.", "values": {"gap_slope_with_pressure_meV_per_GPa": 87.0, "gap_slope_with_log_volume_eV": -4.63, "least_direct_gap_slope_with_log_volume_eV": -4.63, "hydrostatic_bulk_modulus_GPa": 53.1}, "structure": {"cell": {"a": 8.323, "b": 7.207, "c": 6.699}, "sites": [["Mg", "2a", 0, 0.1541, 0], ["Mg", "2a", 0, 0.8302, 0.4823], ["Mg", "4b", 0.2429, 0.6712, 0.0006], ["Se", "2a", 0, 0.163, 0.6161], ["Se", "4b", 0.2492, 0.3322, 0.1167], ["S", "2a", 0, 0.8316, 0.1162]], "relaxed_in": "r²SCAN+rVV10", "starting_structure": "a calculated one from the Alexandria database"}, "ground_state": {"method": "r²SCAN+rVV10", "program": "dft", "energy_above_hull_meV_per_atom": 29, "band_gap_eV": 3.49, "magnetic_order": "none"}, "notes_on_the_results": {"notes": ["With 2% less and more volume (steps of 0.02 in ln V), and the shape and atoms relaxed, the pressure changes by +1.11 and −1.02 GPa, which is a bulk modulus of 53.1 GPa. Each 1% of volume changes a by 0.32%, b by 0.32% and c by 0.36%.", "The r²SCAN+rVV10 gap changes by +93 meV when squeezed and by −92 meV when stretched, so dE/d ln V is −4.63 eV and dE/dP is 87.0 meV per GPa.", "The gap stays direct, so the least direct gap has nearly the same slope.", "The remaining notes are on the crystal's structure and ground state.", "Learned potentials relaxed some other structures of this formula and put them higher, and DFT didn't calculate them, so one may still be lower."]}, "run_times": {"this_property": ["r²SCAN+rVV10 relaxation in a fixed cell, 8 runs (16 atoms, 96 k-points): from 15 s (2 steps) to 31 s (3 steps) on 16 vCPUs (AMD EPYC), summing to 3.0 min.", "r²SCAN+rVV10 single point with band energies, 3 runs (16 atoms, bands at 30 k-points): from 8 s (24 k-points) to 12 s (36 k-points) on 16 vCPUs (AMD EPYC), summing to 30 s.", "Together these used 57 vCPU-minutes."]}}